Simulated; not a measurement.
{"formula": "La2Cu4Zn3In", "space_group": "P-4m2", "property": "electric field gradients and quadrupole couplings", "method": {"name": "r²SCAN", "program": "dft", "known_error": "In our tests on 74 crystals, 83 quadrupole couplings of various elements lay typically 10% from the measured ones, and within 25% four times in five, though small ones can be far off."}, "notes": ["The gradients are for atoms at rest. Vzz is the tensor's principal value of largest size. A coupling is the size of eQVzz/h, for the isotope's tabulated quadrupole moment Q (Stone, IAEA, INDC(NDS)-0833, 2021). A site's number counts its element's sites in the structure's order.", "Spin–orbit coupling is left out, which can move the gradients at and beside In. In our tests it moved some heavy elements' by next to nothing, and Bi's in Bi₂Se₃ by over half."], "caution": "Some of these results are doubtful; see the notes after them.", "values": {"sites": {"La": {"Vzz_1e21_V_per_m2": 2.7, "asymmetry": 0.32, "isotope": "139La", "quadrupole_coupling_size_MHz": 13.5, "highest_NQR_line_MHz": 2.85}, "Cu1": {"Vzz_1e21_V_per_m2": 6.0, "asymmetry": 0.0, "Vzz_axis": "along c", "isotope": "63Cu", "quadrupole_coupling_size_MHz": 31.9, "highest_NQR_line_MHz": 16.0}, "Cu2": {"Vzz_1e21_V_per_m2": 5.28, "asymmetry": 0.0, "Vzz_axis": "along c", "isotope": "63Cu", "quadrupole_coupling_size_MHz": 28.1, "highest_NQR_line_MHz": 14.0}, "Cu3": {"Vzz_1e21_V_per_m2": 1.19, "asymmetry": 0.96, "Vzz_axis": "at right angles to c", "isotope": "63Cu", "quadrupole_coupling_size_MHz": 6.31, "highest_NQR_line_MHz": 3.61}, "Zn1": {"Vzz_1e21_V_per_m2": 0.16, "asymmetry": 0.0, "isotope": "67Zn", "quadrupole_coupling_size_MHz": 0.48, "highest_NQR_line_MHz": 0.144}, "Zn2": {"Vzz_1e21_V_per_m2": -1.62, "asymmetry": 0.06, "isotope": "67Zn", "quadrupole_coupling_size_MHz": 4.78, "highest_NQR_line_MHz": 1.43}, "In": {"Vzz_1e21_V_per_m2": -4.42, "asymmetry": 0.0, "isotope": "115In", "quadrupole_coupling_size_MHz": 82.6, "highest_NQR_line_MHz": 13.8}}}, "structure": {"cell": {"a": 4.404, "c": 9.792}, "sites": [["La", "2g", 0, 0.5, 0.2352], ["Cu", "1a", 0, 0, 0], ["Cu", "1b", 0.5, 0.5, 0], ["Cu", "2g", 0, 0.5, 0.6414], ["Zn", "1c", 0.5, 0.5, 0.5], ["Zn", "2g", 0, 0.5, 0.8882], ["In", "1d", 0, 0, 0.5]], "relaxed_in": "r²SCAN", "starting_structure": "a calculated one from the Alexandria database"}, "ground_state": {"method": "r²SCAN", "program": "dft", "energy_above_hull_meV_per_atom": 72, "magnetic_order": "none"}, "notes_on_the_results": {"notes": ["At Cu3, a coarser mesh of k-points changes the gradient by 5%.", "By Löwdin's projections, Cu1's d orbitals hold 9.78 electrons, and dxy + dx²−y² − (dxz + dyz)/2 − dz² is +0.01, with z along the axis of Vzz; Cu2's d orbitals hold 9.78 electrons, and dxy + dx²−y² − (dxz + dyz)/2 − dz² is +0.01, with z along the axis of Vzz; Cu3's d orbitals hold 9.75 electrons, and dxy + dx²−y² − (dxz + dyz)/2 − dz² is −0.01, with z along the axis of Vzz. These counts move charge from anions to cations, so they compare only between sites with like neighbours, and to about 0.03 electron. A positive imbalance makes Vzz more positive, but uneven p orbitals, which aren't counted, often outweigh it.", "At La, Zn1, Zn2 and In, a coarser mesh of k-points may change the gradient by up to a quarter, or by 0.04 × 10²¹ V/m² where it is small.", "Where the asymmetry is near 1, Vzz's sign and axis say little.", "The remaining notes are on the crystal's structure and ground state.", "The crystal's relaxation moved far from the starting structure."]}, "run_times": {"this_property": ["r²SCAN single point with electric field gradients (10 atoms, 2,028 k-points): 43 s on 16 vCPUs (AMD EPYC).", "r²SCAN single point with electric field gradients (10 atoms, 968 k-points): 97 s on 4 vCPUs (Intel Xeon).", "r²SCAN single point (10 atoms, 486 k-points): 83 s on 4 vCPUs (Intel Xeon).", "Together these used 23 vCPU-minutes."]}}